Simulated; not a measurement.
{"formula": "Ba3ZnON2", "space_group": "P4/mmm", "property": "phonon spectrum", "method": {"name": "harmonic phonons by finite displacements in r²SCAN", "program": "The DFT code for the forces and phonopy 4.13 for the interpolation, with our own scripts for the force constants and sums", "known_error": "In our tests of r²SCAN on insulators without moments, the highest optical frequency at Γ, without any longitudinal shift, was typically 1.3% from the measured one (91 crystals) and the entropy at 298 K 1.2% (62), with nine in ten within about 6 and 4%, but one soft polar mode was 30% too low."}, "notes": ["The force constants are from frozen waves at 10 distinct wavevectors, on a superlattice that is at least 16 Å across.", "The LO–TO splitting is from Born charges and ε∞ found by perturbation theory with r²SCAN.", "The optical frequencies at Γ are without the shift of the longitudinal modes.", "The sums over the modes are given whether or not the crystal survives to each temperature, and leave out anharmonicity and thermal expansion.", "An instability between the calculated wavevectors could be missed, as could a weak one to a uniform strain.", "The Debye temperature is that of a Debye spectrum with the same mean frequency, and can lie far from the usual one, which rests on the sound waves.", "The dispersion's lines are in the reciprocal axes of the conventional cell, and run from Γ up to the wave that doubles the primitive cell. A point with * is interpolated, which is least sure for the lowest branches, and can make a real mode imaginary. At ζ = 0 the longitudinal modes have their shift for that direction."], "structure": {"cell": {"a": 4.107, "c": 9.167}, "sites": [["Ba", "1a", 0, 0, 0], ["Ba", "2h", 0.5, 0.5, 0.2818], ["Zn", "1b", 0, 0, 0.5], ["O", "1c", 0.5, 0.5, 0], ["N", "2g", 0, 0, 0.3011]], "relaxed_in": "r²SCAN", "starting_structure": "a calculated one from the Materials Project"}, "values": {"has_imaginary_modes": false, "highest_frequency_cm-1": 726, "optical_frequencies_at_gamma_cm-1": [53, 53, 63, 63, 79, 86, 86, 110, 110, 124, 124, 129, 131, 237, 237, 323, 648, 650], "highest_longitudinal_frequency_at_gamma_cm-1": 719, "frequencies_at_zone_boundary_cm-1": {"M": [22, 63, 66, 66, 84, 84, 93, 110, 110, 116, 120, 120, 164, 164, 194, 194, 268, 268, 308, 620, 621], "Z": [28, 28, 44, 44, 57, 57, 74, 92, 93, 93, 109, 109, 118, 118, 132, 185, 238, 238, 393, 643, 726], "X": [52, 68, 71, 71, 74, 77, 88, 117, 120, 126, 137, 155, 155, 198, 258, 272, 277, 361, 368, 631, 634], "R": [52, 66, 66, 72, 73, 78, 98, 119, 133, 137, 140, 150, 155, 195, 273, 275, 285, 326, 387, 617, 666], "A": [67, 67, 87, 94, 96, 96, 96, 96, 96, 124, 124, 127, 159, 159, 195, 195, 268, 268, 317, 601, 653]}, "dispersion_cm-1": {"(ζ, 0, 0)": {"ζ = 0": [0, 0, 0, 53, 63, 63, 75, 79, 86, 89, 110, 124, 124, 129, 131, 170, 237, 323, 356, 648, 650], "ζ = 1/8*": [20, 24, 42, 60, 63, 65, 78, 93, 97, 112, 118, 122, 132, 137, 170, 185, 243, 328, 359, 646, 647], "ζ = 1/4*": [40, 40, 67, 68, 70, 73, 85, 104, 113, 122, 126, 132, 141, 165, 224, 230, 255, 343, 363, 640, 641], "ζ = 3/8*": [48, 58, 68, 70, 76, 78, 95, 107, 116, 131, 132, 147, 151, 189, 251, 266, 267, 362, 362, 634, 636], "ζ = 1/2": [52, 68, 71, 71, 74, 77, 88, 117, 120, 126, 137, 155, 155, 198, 258, 272, 277, 361, 368, 631, 634]}, "(ζ, ζ, 0)": {"ζ = 0": [0, 0, 0, 53, 63, 63, 75, 79, 86, 89, 110, 124, 124, 129, 131, 170, 237, 323, 356, 648, 650], "ζ = 1/8*": [27, 32, 56, 62, 65, 74, 74, 97, 105, 119, 120, 127, 131, 152, 189, 198, 247, 331, 357, 644, 644], "ζ = 1/4": [47, 52, 69, 69, 74, 92, 92, 100, 117, 118, 119, 138, 140, 177, 231, 235, 259, 338, 341, 632, 634], "ζ = 3/8*": [46, 63, 66, 73, 82, 85, 99, 105, 115, 117, 120, 130, 158, 190, 197, 223, 268, 296, 322, 623, 625], "ζ = 1/2": [22, 63, 66, 66, 84, 84, 93, 110, 110, 116, 120, 120, 164, 164, 194, 194, 268, 268, 308, 620, 621]}, "(0, 0, ζ)": {"ζ = 0": [0, 0, 0, 53, 53, 63, 63, 86, 86, 110, 110, 124, 124, 128, 131, 155, 237, 237, 398, 648, 719], "ζ = 1/8*": [9, 9, 23, 53, 53, 61, 61, 87, 87, 110, 110, 124, 124, 124, 129, 162, 237, 237, 397, 647, 720], "ζ = 1/4*": [17, 17, 44, 50, 50, 59, 59, 90, 90, 110, 110, 113, 122, 122, 130, 173, 238, 238, 396, 645, 722], "ζ = 3/8*": [24, 24, 47, 47, 57, 57, 63, 92, 92, 100, 109, 109, 119, 119, 131, 182, 238, 238, 394, 644, 725], "ζ = 1/2": [28, 28, 44, 44, 57, 57, 74, 92, 93, 93, 109, 109, 118, 118, 132, 185, 238, 238, 393, 643, 726]}}, "density_of_states": {"bin_width_cm-1": 40, "percent_of_modes": [1, 22, 23, 16, 6, 4, 10, 3, 3, 3, 0, 0, 0, 0, 0, 5, 3, 1, 0]}, "mean_frequency_cm-1": 195, "mean_frequency_by_element_cm-1": {"Ba": 91, "Zn": 179, "O": 217, "N": 349}, "debye_temperature_of_the_mean_frequency_K": 375, "widest_gap_cm-1": 203, "branch_groups": [{"branches": 19, "range_cm-1": [0, 398], "kinetic_energy_percent": {"Ba": 47, "N": 23, "O": 16, "Zn": 14}}, {"branches": 2, "range_cm-1": [601, 726], "kinetic_energy_percent": {"N": 85, "Zn": 14}}], "zero_point_energy_meV_per_atom": 36.4, "vibrational_free_energy_meV_per_atom": {"50 K": 36, "100 K": 31, "200 K": 9, "298 K": -22, "600 K": -160, "1000 K": -401}, "vibrational_entropy_J_per_K_mol_atoms": {"50 K": 5.1, "100 K": 13.7, "200 K": 26.4, "298 K": 35.0, "600 K": 51.5, "1000 K": 64.0}, "isochoric_heat_capacity_J_per_K_mol_atoms": {"50 K": 9.0, "100 K": 15.7, "200 K": 20.6, "298 K": 22.5, "600 K": 24.2, "1000 K": 24.7}, "isochoric_specific_heat_at_298_K_J_per_g_K": 0.302, "mean_on_site_force_constant_N_per_m": {"Ba": 80, "Zn": 226, "O": 53, "N": 132}, "rms_displacement_along_one_axis_at_298_K_Å": {"Ba": 0.102, "Zn": 0.1, "O": 0.148, "N": 0.118}, "rms_displacement_along_one_axis_at_0_K_Å": {"Ba": 0.04, "Zn": 0.046, "O": 0.079, "N": 0.07}, "rms_displacement_by_axis_at_298_K_Å": {"Ba": {"c": 0.097, "perpendicular to c": 0.104}, "Zn": {"c": 0.103, "perpendicular to c": 0.099}, "O": {"c": 0.104, "perpendicular to c": 0.166}, "N": {"c": 0.113, "perpendicular to c": 0.121}}}, "ground_state": {"method": "r²SCAN", "program": "dft", "energy_above_hull_meV_per_atom": 9, "magnetic_order": "none"}, "notes_on_the_results": {"notes": ["The zone's boundary is listed only where a wave doubles the cell. The softest mode there has 64% of its kinetic energy on Zn and 34% on N, and moves the atoms mostly along c. N moves furthest.", "The remaining notes are on the crystal's structure and ground state.", "At its size, the gap in r²SCAN is typically 20 to 40% too narrow, by our tests, and can be under half the real one."]}, "run_times": {"this_property": ["r²SCAN single point (7 atoms, 512 k-points): 16 s on 4 vCPUs (AMD EPYC).", "r²SCAN single point, 48 runs: from 14 s (7 atoms, 512 k-points) to 86 s (28 atoms, 128 k-points) on 16 vCPUs (AMD EPYC), summing to 36 min.", "r²SCAN DFPT permittivity and Born charges with their ground state (7 atoms, 256 k-points, further k-points of its own for the field's response): 26 s on 16 vCPUs (AMD EPYC).", "phonopy, phonon spectrum and thermal properties from given force constants (7 atoms): 1 s on 4 vCPUs (Intel Xeon).", "phonopy, phonon density of states from given force constants (7 atoms): 1 s on 4 vCPUs (Intel Xeon).", "phonopy, phonon dispersion from given force constants (7 atoms): 1 s on 4 vCPUs (Intel Xeon).", "Together these used 9.8 vCPU-hours."]}}